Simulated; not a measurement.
{"formula": "Fr2SnCl6", "space_group": "Fm-3m", "property": "refractive index and optical absorption", "method": {"name": "r²SCAN+rVV10 by independent particles, moved to HSE06's gap, without excitons, local fields, phonons or spin–orbit coupling", "program": "dft", "known_error": "In our tests on 54 crystals with direct gaps over 1.2 eV, it missed the refractive index measured below the gap by 3% on average, while Abbe numbers were about a quarter too high, and absorption near the edge was often only half the measured."}, "notes": ["The onsets rest on HSE06's gap, which is too narrow in such halides, and leave out excitons, which lower a real edge and so take back part of that error. In our tests on five, that gap lay from 1.5 eV under the measured edge of absorption to 0.3 above it.", "The remaining notes are on the crystal's structure and ground state.", "Nearly all the compounds of Fr from which the hull is built are copies of like elements' compounds, so a missing competing phase is likelier than usual.", "The gap of a halide in r²SCAN+rVV10 is typically 25 to 35% too narrow, by our tests."], "values": {"refractive_index_at_long_wavelengths": 1.76, "electronic_permittivity": 3.08, "refractive_index_at_589_nm": 1.78, "abbe_number": 38, "onset_of_direct_absorption_at_1_per_μm_eV": 4.3, "onset_above_band_gap_eV": 0.28, "onset_of_direct_absorption_at_10_per_μm_eV": 5.09, "direct_absorption_at_589_nm_per_μm": 0, "efficiency_of_an_ideal_solar_cell_0.5_μm_thick_by_direct_absorption_percent": 0.0}, "structure": {"cell": {"a": 10.436}, "sites": [["Fr", "8c", 0.25, 0.25, 0.25], ["Sn", "4a", 0, 0, 0], ["Cl", "24e", 0.2352, 0, 0]], "relaxed_in": "r²SCAN+rVV10", "starting_structure": "a guess, made by putting other elements into another crystal's structure, with its cell estimated from like compounds, by learned potentials and a fit to DFT's volumes"}, "ground_state": {"method": "r²SCAN+rVV10", "program": "dft", "energy_above_hull_meV_per_atom": 0, "magnetic_order": "none"}, "notes_on_the_results": {"notes": ["Every transition is moved up by 0.89 eV, which makes the least direct gap 4.02 eV, as in HSE06. That is also its band gap.", "The transition across r²SCAN+rVV10's least direct gap, at Γ, is forbidden or nearly so: its Kane energy 2|p|²/m is under 0.01 eV. The first transition at that point whose mean Kane energy is 1 eV or more lies 0.27 eV higher.", "Up to 11 eV, the mean ε₂, smoothed by 0.1 eV, has peaks of 0.79 at 5.2 eV, 3.0 at 7.6 eV, 4.6 at 9.4 eV and 5.1 at 10.6 eV."]}, "run_times": {"this_property": ["HSE06 single point with band energies (9 atoms, 16 k-points, bands at 2 k-points): 16 s on 16 vCPUs (Intel Xeon).", "r²SCAN+rVV10 single point with independent-particle optics, 2 runs (9 atoms, 4×4×4 k-mesh): 35 s (1 k-point for the optics, 21 empty bands) and 2.7 min (50 empty bands, k·p interpolation between the k-points) on 4 vCPUs (Intel Xeon).", "Together these used 17 vCPU-minutes."]}}